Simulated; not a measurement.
{"formula": "Sr3CrSn2O9", "space_group": "C2/m", "property": "lattice thermal conductivity", "of": {"temperature_K": 300}, "method": {"name": "harmonic phonons by finite displacements in r²SCAN+U", "program": "Our DFT code for the forces and phonopy 4.13 for the interpolation, with our own scripts for the force constants and sums", "known_error": "In our tests of r²SCAN, 11 of 136 crystals with a measured structure had an imaginary mode, and in 7 crystals whose lowest mode was at 20i to 73i cm⁻¹, VASP's lay within 9 cm⁻¹ of it."}, "notes": ["Wavevectors q are in the reciprocal axes of the conventional cell.", "The values leave out spin–orbit coupling.", "The remaining notes are on the crystal's structure and ground state.", "r²SCAN+U can choose the wrong magnetic order, or give one to a crystal that really has none.", "With a U, an order of the d orbitals can distort a crystal far more than it really does."], "caution": "Some of these results are doubtful; see the notes after them.", "structure": {"cell": {"a": 9.8, "b": 5.604, "c": 6.901, "beta": 90.45}, "sites": [["Sr", "2a", 0, 0, 0], ["Sr", "4i", 0.3328, 0, 0.6644], ["Cr", "2c", 0, 0, 0.5], ["Sn", "4i", 0.3351, 0, 0.1737], ["O", "2b", 0, 0.5, 0], ["O", "4e", 0.25, 0.25, 0], ["O", "4i", 0.174, 0, 0.3551], ["O", "8j", 0.0699, 0.2394, 0.6663]], "relaxed_in": "r²SCAN+U (U = 1 eV on Cr)", "starting_structure": "a calculated one from the Alexandria database"}, "values": {"conductivity_W_per_m_K": null}, "ground_state": {"method": "r²SCAN+U", "program": "our DFT code", "energy_above_hull_meV_per_atom": 53, "magnetic_order": "antiferromagnetic"}, "notes_on_the_results": {"notes": ["No conductivity was calculated, since the Boltzmann equation needs every phonon to be real.", "There are imaginary modes at 4 of the 6 wavevectors that were calculated. The lowest calculated mode is 133i cm⁻¹ at q = (0, 0, 1/2). It has 100% of its kinetic energy on O. O moves furthest. So the crystal would distort at 0 K, unless zero-point motion prevents it. Heat can make such a structure stable, which harmonic phonons can't show.", "Its d or f orbitals are ordered, and how its modes split depends on which of their states the search found.", "The remaining notes are on the crystal's structure and ground state.", "The crystal's relaxation began in space group P-3m1 with 15 atoms in the primitive cell, and didn't keep that symmetry.", "In our tests on oxides of tetravalent or pentavalent Cr, so narrow a gap in r²SCAN with a U was typically a quarter of HSE06's. So it may be several times too narrow, though the only one that we could set against measurement was too wide."]}, "run_times": {"this_property": ["Our DFT code, r²SCAN+U single point, 132 runs (spin-polarised): from 39 s (30 atoms, 144 k-points) to 3.3 min (60 atoms, 72 k-points) on 16 vCPUs, summing to 4.4 h.", "Our DFT code, PBEsol+U single point, 2 runs (30 atoms, 24 k-points, spin-polarised): 23 to 25 s each on 4 vCPUs (AMD EPYC).", "Our DFT code, PBEsol+U single point, 2 runs (30 atoms, spin-polarised): 26 s (96 k-points) and 42 s (128 k-points) on 16 vCPUs (AMD EPYC).", "Our DFT code, PBEsol+U search for the lowest filling of the orbitals (30 atoms, 8 k-points, spin-polarised, light settings): 93 s on 4 vCPUs (AMD EPYC).", "Our DFT code, PBEsol+U relaxation (30 atoms, 48 k-points, spin-polarised, 8 steps): 33 s on 16 vCPUs (AMD EPYC).", "Our DFT code, PBEsol+U single point with band energies, 2 runs (30 atoms, 96 k-points, spin-polarised): 36 s (bands at 37 k-points) and 62 s (bands at 117 k-points) on 16 vCPUs (AMD EPYC).", "Our DFT code, PBEsol+U DFPT permittivity and Born charges with their ground state (30 atoms, 96 k-points, further k-points of its own for the field's response, spin-polarised): 9.0 min on 16 vCPUs (AMD EPYC).", "phonopy, phonon spectrum and thermal properties from given force constants (15 atoms): 8 s on 4 vCPUs (AMD EPYC).", "phonopy, phonon density of states from given force constants (15 atoms): 5 s on 4 vCPUs (AMD EPYC).", "Together these used 74 vCPU-hours."]}}